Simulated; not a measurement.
{"formula": "Mg2Pd3Al", "space_group": "P-3m1", "property": "orbital make-up of the electronic states", "method": {"name": "r²SCAN, with Löwdin's projections of the states", "program": "our DFT code", "known_error": "In our tests on 61 crystals, our DFT code and VASP agreed within 0.05 eV on a centre and 1 point on a share nine times in ten, but another choice of orbitals often changes a share by 10 to 60% of itself, and typically moves a centre by 0.1 eV, or by 0.3 for an early metal's d and 0.7 for a metal's p."}, "notes": ["Our DFT code projects the states on free atoms' orbitals, made orthogonal by Löwdin's method, and our own script averages over energy, so counts and shares are approximate.", "A shell's centre is the mean energy of the middle 80% of its filled states, over all its element's atoms, and its marks are the means around their 10% and 90% points. Its count includes its share of the bonds, so a formally empty shell has one too.", "Energies are from the Fermi level, and states are counted down to −12 eV, or −17 for Al 3p. A shell may have gaps between its marks, so its centre is a mean and needn't be a level. Weight in a distant band can pull a mark far out, and the centre too.", "Densities of states are of both spins, and are converged to about 5%, except beside narrow peaks and in dips. Those at the Fermi level are averaged over about 0.1 eV, so beside a steep edge they take in its tail."], "caution": "Some of these results are doubtful; see the notes after them.", "structure": {"cell": {"a": 4.398, "c": 5.405}, "sites": [["Mg", "2d", "1/3", "2/3", 0.1642], ["Pd", "1a", 0, 0, 0], ["Pd", "2d", "1/3", "2/3", 0.6552], ["Al", "1b", 0, 0, 0.5]], "relaxed_in": "r²SCAN", "starting_structure": "a calculated one from the Alexandria database"}, "values": {"filled_shells": {"Pd 4d": {"electrons_per_atom": 9.5, "centre_eV": -3.52, "lower_mark_eV": -4.9, "upper_mark_eV": -2.3}, "Al 3p": {"electrons_per_atom": 2.6, "centre_eV": -3.45, "lower_mark_eV": -6.0, "upper_mark_eV": -0.4}}, "states_at_the_fermi_level_per_eV_per_atom": 0.36, "mean_states_per_eV_per_atom_in_ranges_from_the_fermi_level": {"−1.5 to 0 eV": 0.28, "−0.3 to 0 eV": 0.39, "0 to 0.3 eV": 0.35, "0 to 1.5 eV": 0.29}, "shares_at_the_fermi_level_percent": {"Pd 4d": 31, "Al 3p": 28, "the rest": 41}, "states_at_the_fermi_level_per_eV_per_atom_of_its_element": {"Pd 4d": 0.23, "Al 3p": 0.6}}, "ground_state": {"method": "r²SCAN", "program": "our DFT code", "energy_above_hull_meV_per_atom": 1, "magnetic_order": "none"}, "notes_on_the_results": {"notes": ["Within 1.5 eV of the Fermi level the density of states, per eV and atom and averaged over about 0.1 eV, is highest (0.54) at −0.45 eV. It stays above half of that from −0.62 to +1.18 eV. Within 1.5 eV of the Fermi level it is lowest (0.14) at −0.95 eV.", "The rest of the states lies in shells that aren't named, such as most elements' outer s, or in no orbital, as between the atoms. At the Fermi level it is so large that the named shells are a poor description. Most metals' empty p shells aren't projected on, so their neighbours' counts and shares take in part of that weight."]}, "run_times": {"this_property": ["Our DFT code, r²SCAN single point with density of states (6 atoms, 567 k-points, 3,468-point k-mesh for the density of states): 29 s on 4 vCPUs (AMD EPYC)."]}}